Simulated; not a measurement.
{"formula": "MnFe2Pd5", "space_group": "Pbam", "property": "Bader charges", "method": {"name": "r²SCAN, with Bader's analysis of the density", "program": "our DFT code", "known_error": "In our tests on over 100 crystals, our DFT code's and VASP's mean charges of an element differed by 0.01 e in the median, and by about 0.3 e at most, in perchlorates, where our DFT code's match a calculation with all the electrons."}, "notes": ["Sites are numbered by element in the order of the structure's list, and are given only where an element's atoms differ by 0.05 e or more.", "A Bader charge is not an oxidation state: in a salt it's usually smaller, and in an alloy it also counts how the atoms share the space.", "Our own script averages the atoms' charges, and gives any maximum of the density on a bond between two like atoms of a non-metal or metalloid to those atoms.", "Electrons between the atoms, as in an electride, count as an atom's unless the density has a maximum there.", "The remaining notes are on the crystal's structure and ground state.", "r²SCAN puts the magnetic metals Cr, Fe and Co too low in energy beside many of their compounds, so one that has been made can seem unstable, most of all where that element is among its competing phases.", "A non-collinear magnetic order, of which none was calculated, may be lower.", "r²SCAN can give a metal moments that are too large, or that the real one lacks, and can choose the wrong order."], "caution": "The crystal's structure or ground state is in some doubt; see the notes after the results.", "values": {"mean_charges_e": {"Mn": 0.89, "Fe": 0.74, "Pd": -0.47}, "charges_of_unlike_sites_e": {"Pd1": -0.49, "Pd2": -0.42, "Pd3": -0.51}, "mean_basin_volumes_Å3": {"Mn": 10.7, "Fe": 11.1, "Pd": 16.5}}, "structure": {"cell": {"a": 5.384, "b": 10.66, "c": 4.018}, "sites": [["Mn", "2a", 0, 0, 0], ["Fe", "4h", 0.2013, 0.3652, 0.5], ["Pd", "2c", 0, 0.5, 0], ["Pd", "4g", 0.0582, 0.7567, 0], ["Pd", "4h", 0.209, 0.115, 0.5]], "relaxed_in": "r²SCAN", "starting_structure": "a calculated one from the Alexandria database"}, "ground_state": {"method": "r²SCAN", "program": "our DFT code", "energy_above_hull_meV_per_atom": 37, "magnetic_order": "antiferromagnetic"}, "notes_on_the_results": {"notes": ["The remaining notes are on the crystal's structure and ground state.", "In its magnetic order, a distortion shifts atoms by up to 0.02 Å, which is averaged out in the structure that is given."]}, "run_times": {"this_property": ["Our DFT code, r²SCAN single point with Bader charges (32 atoms, 200 k-points, spin-polarised): 7.0 min on 16 vCPUs (Intel Xeon)."]}}